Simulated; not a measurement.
{"formula": "MgZnO2", "space_group": "I-42d", "property": "elastic stiffness", "method": {"name": "r²SCAN, from the stresses under strains of about 1% with the atoms relaxed, at 0 K", "program": "dft", "known_error": "In our tests of r²SCAN on semiconductors and insulators without moments, the bulk modulus was typically 6% from the measured one (167 crystals), and the shear modulus 4%, mostly too high (57)."}, "notes": ["The constants are the independent ones, in Voigt's notation, with x along a and y in the plane of a and b.", "The first three moduli are a polycrystal's, as Hill's means of Reuss's and Voigt's bounds, and they give the sound speeds and the Debye temperature. The hydrostatic bulk modulus is a single crystal's, in the limit of zero pressure. The minimum conductivity is Cahill's estimate of what vibrations alone would carry in the same solid fully disordered, at high temperature, and isn't the crystal's.", "An elastically stable crystal can still have unstable vibrations.", "The remaining notes are on the crystal's structure and ground state.", "The gap in r²SCAN is typically 20 to 30% too narrow, by our tests."], "caution": "Some of these results are doubtful; see the notes after them.", "structure": {"cell": {"a": 4.541, "c": 9.161}, "sites": [["Mg", "4a", 0, 0, 0], ["Zn", "4b", 0, 0, 0.5], ["O", "8d", 0.2472, 0.25, 0.125]], "relaxed_in": "r²SCAN", "starting_structure": "a calculated one from the Alexandria database"}, "values": {"bulk_modulus_GPa": 137, "shear_modulus_GPa": 45.4, "young_modulus_GPa": 123, "poisson_ratio": 0.35, "elastically_stable": true, "elastic_constants_GPa": {"C11": 162, "C12": 123, "C13": 123, "C33": 169, "C44": 75.8, "C66": 75.5}, "density_g_per_cm3": 4.28, "hydrostatic_bulk_modulus_GPa": 137, "bulk_modulus_bounds_GPa": [137, 137], "shear_modulus_bounds_GPa": [36.9, 53.8], "universal_anisotropy_index": 2.3, "bulk_over_shear_modulus": 3.01, "young_moduli_along_x_y_z_GPa": [58.0, 58.0, 63.0], "linear_compressibilities_along_x_y_z_per_TPa": [2.57, 2.57, 2.19], "longitudinal_sound_speed_km_per_s": 6.79, "transverse_sound_speed_km_per_s": 3.26, "mean_sound_speed_km_per_s": 3.66, "debye_temperature_K": 479, "minimum_lattice_thermal_conductivity_W_per_m_K": 1.4}, "ground_state": {"method": "r²SCAN", "program": "dft", "energy_above_hull_meV_per_atom": 69, "magnetic_order": "none"}, "notes_on_the_results": {"notes": ["The crystal is so anisotropic that its polycrystal's shear modulus, and what follows from that, is only a rough guide.", "The remaining notes are on the crystal's structure and ground state.", "Another structure of this formula, one from the Materials Project in space group R-3m, lies 19 meV per atom below the crystal."]}, "run_times": {"this_property": ["r²SCAN relaxation in a fixed cell for the elastic constants, 2 runs (8 atoms, 200 k-points, 4 steps): 13 to 14 s each on 16 vCPUs (AMD EPYC).", "r²SCAN relaxation in a fixed cell for the elastic constants, 2 runs (8 atoms, 200 k-points, 4 steps): 28 to 29 s each on 4 vCPUs (AMD EPYC).", "Together these used 11 vCPU-minutes."]}}